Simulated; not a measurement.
{"formula": "MgSiN2", "space_group": "Pna2_1", "property": "band gap under pressure", "method": {"name": "r²SCAN, from cells of slightly less and more volume with the shape and atoms relaxed, at 0 K", "program": "dft", "known_error": "In our tests of r²SCAN on nine mostly stiff crystals without moments, the gap's dE/d ln V was on average 1.0 eV from the measured one and its dE/dP 7 meV per GPa, though a soft crystal's error per GPa can be many times that."}, "notes": ["The remaining notes are on the crystal's structure and ground state.", "The gap in r²SCAN is typically 20 to 30% too narrow, by our tests."], "caution": "The crystal's structure or ground state is in some doubt; see the notes after the results.", "values": {"gap_slope_with_pressure_meV_per_GPa": 50.7, "gap_slope_with_log_volume_eV": -9.45, "least_direct_gap_slope_with_log_volume_eV": -9.88, "hydrostatic_bulk_modulus_GPa": 186}, "measured": ["The measured bulk modulus is 184 GPa, on a polycrystal (quoted by Råsander and Moram, arXiv:1804.06924, 2018).", "Crystals usually soften as they warm, so a modulus that is measured at room temperature tends to lie below the true one at 0 K.", "Measured: bulk modulus 184 GPa (powder)."], "structure": {"cell": {"a": 5.271, "b": 6.454, "c": 4.985}, "sites": [["Mg", "4a", 0.0846, 0.1228, 0], ["Si", "4a", 0.0701, 0.6255, 0.0124], ["N", "4a", 0.0484, 0.5953, 0.3594], ["N", "4a", 0.1094, 0.1557, 0.423]], "relaxed_in": "r²SCAN", "starting_structure": "a calculated one from the Materials Project"}, "ground_state": {"method": "r²SCAN", "program": "dft", "energy_above_hull_meV_per_atom": 0, "band_gap_eV": 4.76, "magnetic_order": "none"}, "notes_on_the_results": {"notes": ["With 2% less and more volume (steps of 0.02 in ln V), and the shape and atoms relaxed, the pressure changes by +3.87 and −3.58 GPa, which is a bulk modulus of 186 GPa. Each 1% of volume changes a by 0.35%, b by 0.29% and c by 0.36%.", "The r²SCAN gap changes by +190 meV when squeezed and by −188 meV when stretched, so dE/d ln V is −9.45 eV and dE/dP is 50.7 meV per GPa.", "The least direct gap changes by +199 meV when squeezed and by −197 meV when stretched, so its dE/d ln V is −9.88 eV and its dE/dP is 53.1 meV per GPa.", "The remaining notes are on the crystal's structure and ground state.", "Learned potentials relaxed some other structures of this formula and put them higher, and DFT didn't calculate them, so one may still be lower."]}, "run_times": {"this_property": ["r²SCAN relaxation in a fixed cell, 6 runs (16 atoms, 240 k-points): from 9 s (2 steps) to 45 s (6 steps) on 16 vCPUs, summing to 2.5 min.", "r²SCAN single point with band energies, 3 runs (16 atoms, 72 k-points, bands at 57 k-points): 24 to 30 s each on 4 vCPUs (AMD EPYC), summing to 79 s.", "Together these used 45 vCPU-minutes."]}}